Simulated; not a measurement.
{"formula": "Ca3In2Si3O12", "space_group": "Ia-3d", "property": "point defect", "of": {"defect": "In vacancy"}, "method": {"name": "HSE06 supercell at one k-point, with the atoms held where r²SCAN left them after a search in PBEsol, and corrected for its size", "program": "VASP 6.6.1, with our DFT code for the band gap and the permittivities, and pydefect 0.10.1 for the correction", "known_error": "This sort of defect wasn't checked systematically, but donors' levels deeper than 0.1 eV were 0.3 eV from measured ones on average, and anion vacancies' 0.5 eV; it binds localised holes less deeply than our study in r²SCAN, by up to 2 eV in the widest gaps."}, "notes": ["The remaining notes are on the crystal's structure and ground state.", "The gap in r²SCAN is typically 20 to 30% too narrow, by our tests."], "caution": "Some of these results are doubtful; see the notes after them.", "structure": {"cell": {"a": 12.331}, "sites": [["Ca", "24c", 0.125, 0, 0.25], ["In", "16a", 0, 0, 0], ["Si", "24d", 0.375, 0, 0.25], ["O", "96h", 0.0404, 0.0528, 0.6611]], "relaxed_in": "r²SCAN", "starting_structure": "a calculated one from the Materials Project"}, "values": {"stable_charges": null, "transition_levels": null}, "ground_state": {"method": "r²SCAN", "program": "our DFT code", "energy_above_hull_meV_per_atom": 0, "magnetic_order": "none"}, "notes_on_the_results": {"notes": ["Charges from +3 to −3 were calculated, in a supercell of 80 atoms whose images lie 10.7 Å apart. There, at one mean-value k-point, away from Γ, VASP relaxed 50 defect structures with PBEsol, and then, with r²SCAN, the best at each charge that the defect held. A relaxation stops, often at its first step in the second functional, once it is predicted to gain under 4 meV more in the first or 8 meV in the second, and that gain is counted. One that runs out of steps may have up to 50 meV left. The size correction (after Kumagai and Oba) uses a static permittivity of 9.6.", "VASP then ran HSE06 on seven of the defect's structures and on the perfect cell, with the atoms held. Those are the states that were stable in r²SCAN or might become so, and the hybrid hasn't tested any other charge. The valence-band top is the perfect cell's highest level, moved by r²SCAN's step from its k-point to the true top, and the gap of 5.7 eV is HSE06's by our DFT code.", "Its levels in HSE06 aren't settled, since not every run finished soundly.", "Counting from the valence-band top, the study from r²SCAN's energies, in the same gap, has (+3/+2) at 0.46 eV; (+2/+1) at 0.82 eV; (+1/−2) unsettled at 1.36 eV; (−2/−3) at 2.71 eV. That study's energy at a charge of −2 isn't plain r²SCAN's, whose self-interaction tends to spread a carrier. The trapped hole's energy is taken from its orbital, as calculated in the same structure without that carrier. Not all of that study's levels are settled.", "These further numbers aren't settled. By HSE06's own states, at +3, +2, +1, 0, −2 and −3, (+3/+2) lies 0.65 eV above the valence-band top, (+2/+1) lies 0.73 eV above the valence-band top, (+1/0) lies 1.59 eV above the valence-band top, (0/−2) lies 1.79 eV above the valence-band top and (−2/−3) lies 1.94 eV above the valence-band top."]}, "run_times": {"this_property": ["Our DFT code, r²SCAN single point (80 atoms, 3×3×3 k-mesh): 11 s on 16 vCPUs (AMD EPYC).", "Our DFT code, HSE06 single point (80 atoms, 2×2×2 k-mesh): 2.9 min on 32 vCPUs (AMD EPYC).", "Our DFT code, r²SCAN single point with band energies (80 atoms, 3×3×3 k-mesh, bands at 4 k-points): 12 s on 16 vCPUs (AMD EPYC).", "Our DFT code, r²SCAN DFPT Γ-point phonons, permittivity and Born charges with their ground state (80 atoms, 3×3×3 k-mesh, further k-points of its own for the field's response): 5.4 min on 16 vCPUs (AMD EPYC).", "pydefect, finite-size charge corrections, 62 runs: 1 to 3 s each on 4 vCPUs (AMD EPYC), summing to 2.4 min.", "Its runs, timed or not, include those on the perfect crystal, and the semilocal search for the defect's structures."]}}